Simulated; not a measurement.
{"formula": "ZrRu2RhB", "space_group": "P4/mmm", "property": "relaxed structure and formation energy", "method": {"name": "r²SCAN", "program": "dft", "known_error": "On alloys and other crystals with few anions or none in our tests, it missed measured formation enthalpies by 0.05 eV per atom and volumes by 1.5% on average. Its competing phases and elements may have used any of our builds. Put on one zero, their energies agreed within 0.13 meV per atom in nine of ten, but about one magnetic run in fifty ended in another state."}, "notes": ["A learned potential took the relaxation's first steps, and DFT finished it. No distortion of lower symmetry was looked for, except any that an order of spins or orbitals brings, so the crystal may be unstable against one.", "The hull is built from a list of measured and predicted phases of these elements, in the same method. Most of those were relaxed by a learned potential and then loosely by DFT, which in a few left the potential's cell as it was.", "In our tests the cohesive energies of 22 transition metals missed by 0.4 eV per atom on average, and a compound carries its elements' errors in proportion.", "The states at the Fermi level are averaged over about 0.1 eV.", "Our list of phases has no other structure of this formula, so none was compared."], "structure": {"cell": {"a": 4.123, "c": 4.059}, "sites": [["Zr", "1a", 0, 0, 0], ["Ru", "2e", 0, 0.5, 0.5], ["Rh", "1c", 0.5, 0.5, 0], ["B", "1d", 0.5, 0.5, 0.5]], "relaxed_in": "r²SCAN", "before_relaxation": {"source": "a calculated one from the Alexandria database", "space_group": "P4/mmm", "cell": {"a": 4.154, "c": 4.096}, "sites": [["Zr", "1a", 0, 0, 0], ["Ru", "2e", 0, 0.5, 0.5], ["Rh", "1c", 0.5, 0.5, 0], ["B", "1d", 0.5, 0.5, 0.5]]}}, "values": {"formation_energy_eV_per_atom": -0.611, "energy_above_hull_meV_per_atom": 18, "cohesive_energy_eV_per_atom": 6.59, "band_gap_eV": 0.0, "states_at_fermi_level_per_eV_per_atom": 0.34, "unenhanced_sommerfeld_coefficient_mJ_per_K2_per_mol_of_atoms": 0.8, "density_g_per_cm3": 9.8, "volume_Å3_per_atom": 13.8, "magnetic_order": "none", "dimensions_of_bonding": 3, "is_polar": false, "nearest_neighbours_Å": {"Rh–B": 2.03, "Ru–B": 2.06, "Zr–Ru": 2.89}, "neighbours": {"Zr": "8 Ru at 2.89 Å and 4 Rh at 2.92 Å [cuboctahedron]", "Ru": "2 B at 2.06 Å (180° apart), 4 Zr at 2.89 Å, 4 Rh at 2.89 Å and 4 Ru at 2.92 Å", "Rh": "2 B at 2.03 Å (180° apart), 8 Ru at 2.89 Å and 4 Zr at 2.92 Å", "B": "2 Rh at 2.03 Å and 4 Ru at 2.06 Å [BRh₂Ru₄ octahedron]"}, "lowest_mixture_of_other_formulas": [{"formula": "Zr2Ru5B4", "space_group": "Pbam", "share_of_atoms": 0.321, "formation_energy_eV_per_atom": -0.605, "structure_is_by_analogy": true}, {"formula": "Zr2Rh6B", "space_group": "Fm-3m", "share_of_atoms": 0.3, "formation_energy_eV_per_atom": -0.882, "structure_is_by_analogy": true}, {"formula": "Zr3Ru5B2", "space_group": "P4/mbm", "share_of_atoms": 0.25, "formation_energy_eV_per_atom": -0.678, "structure_is_from": "Alexandria"}, {"formula": "Ru", "share_of_atoms": 0.129}], "energy_above_that_mixture_meV_per_atom": 18}, "notes_on_the_results": {"notes": ["The formation energy is relative to ω-Zr (lower in r²SCAN than its usual form), hcp Ru, fcc Rh and α-rhombohedral B.", "No lower state came from starting with parallel spins. The first, coarse run had moments, which died in the relaxation."]}, "run_times": {"relaxation_and_ground_state": ["The learned potential PET-MAD, first guess at the structure, which DFT may not use (5 atoms): 20 s on 4 vCPUs (AMD EPYC).", "r²SCAN single point, 5 runs (5 atoms): from 5 s (432 k-points, light settings) to 9 s (432 k-points, spin-polarised, light settings) on 4 vCPUs (AMD EPYC), summing to 39 s.", "r²SCAN relaxation, 2 runs (5 atoms, 588 k-points, spin-polarised, 4 steps): 16 to 18 s each on 4 vCPUs (AMD EPYC).", "r²SCAN single point with band energies (5 atoms, 640 k-points, bands at 283 k-points): 12 s on 4 vCPUs (AMD EPYC).", "Together these used 7.0 vCPU-minutes."]}}